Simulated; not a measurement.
{"formula": "WO3", "space_group": "P2_1/c", "property": "point defect", "of": {"defect": "Mo on W's site", "site": ["W", "4e", 0.4688, 0.5255, 0.7168]}, "method": {"name": "HSE06 supercell at one k-point, with the atoms relaxed from where r²SCAN left them after a search in PBEsol, and corrected for its size, with r²SCAN's changes of energy in a larger supercell of 128 atoms", "program": "VASP 6.6.1, with our DFT code for the band gap and the permittivities, and pydefect 0.10.1 for the correction", "known_error": "This sort of defect wasn't checked systematically, but donors' levels deeper than 0.1 eV were 0.3 eV from measured ones on average, and anion vacancies' 0.5 eV; those tests had no larger supercell and no relaxation in the hybrid."}, "notes": ["Where Mo has a partly filled d or f shell, its levels are less sure, since its starting structures and spins are r²SCAN's, and a hybrid too can misplace such a shell.", "The remaining notes are on the crystal's structure and ground state.", "The gap in r²SCAN is typically 20 to 30% too narrow, by our tests."], "caution": "Some of these results are doubtful; see the notes after them.", "structure": {"cell": {"a": 7.341, "b": 7.554, "c": 10.603, "beta": 133.12}, "sites": [["W", "4e", 0.0331, 0.0301, 0.2807], ["W", "4e", 0.4688, 0.5255, 0.7168], ["O", "4e", 0.0229, 0.2406, 0.7353], ["O", "4e", 0.2134, 0.0106, 0.9951], ["O", "4e", 0.2238, 0.0355, 0.5055], ["O", "4e", 0.2787, 0.5339, 0.2787], ["O", "4e", 0.2801, 0.5336, 0.7807], ["O", "4e", 0.5026, 0.7405, 0.2206]], "relaxed_in": "r²SCAN", "starting_structure": "a measured one from the Crystallography Open Database"}, "values": {"host_band_gap_eV": 2.9, "stable_charges": [2, 0], "further_charges_may_be_stable": true, "transition_levels": [{"charges": "+2/0", "above_valence_band_eV": 0.73, "below_conduction_band_eV": 2.18}]}, "ground_state": {"method": "r²SCAN", "program": "our DFT code", "energy_above_hull_meV_per_atom": 0, "magnetic_order": "none"}, "notes_on_the_results": {"notes": ["Charges from +2 to −2 were calculated, in a supercell of 64 atoms whose images lie 10.5 Å apart. There, at one mean-value k-point, away from Γ, VASP relaxed 109 defect structures with PBEsol, and then, with r²SCAN, the best at each charge that the defect held. A relaxation stops, often at its first step in the second functional, once it is predicted to gain under 4 meV more in the first or 8 meV in the second, and that gain is counted. One that runs out of steps may have up to 50 meV left. The size correction (after Kumagai and Oba) uses a static permittivity of 11 to over 200 by axis. Each of two sites of W had its own search through the charges. The numbers here are for the site W2, on which the defect costs least in r²SCAN, to within 0.1 eV, in mid-gap.", "VASP then relaxed the perfect cell and six of the defect's structures in HSE06, on the same lattice. The perfect cell's atoms moved by up to 0.07 Å, which gained 0.17 eV, and the defect's structures were given the same moves beforehand. The valence-band top is the perfect cell's highest level, moved by r²SCAN's step from its k-point to the true top, and the gap of 2.9 eV is HSE06's by our DFT code. These values leave out spin–orbit coupling, which narrows the ground state's gap by 0.08 eV.", "With r²SCAN, VASP also relaxed the states that are stable or nearly so in a larger supercell, of 128 atoms whose images lie 13.0 Å apart, and corrected them likewise. That changed their energies by +0.08 eV at +2, +0.02 eV at +1 and −0.01 eV at 0. HSE06 wasn't run in that cell, and its energies at those charges are given the same changes.", "As the Fermi level rises through the gap, the defect's charge goes from +2 to 0. (+2/0) lies 0.73 eV above the valence-band top and 2.18 eV below the conduction-band bottom. It takes more than one electron at once (negative U), and there the charge +1 lies 0.34 eV higher. No negative state was found to be stable in the gap (though the crossing (0/−1) lies only 0.01 eV inside the conduction band).", "Counting from the valence-band top, the study from r²SCAN's energies, in the same gap, has (+2/0) at 0.63 eV.", "At a charge of 0, it has 5 O at 1.71 to 2.10 Å, where W had 5 O at 1.75 to 2.08 Å. At a charge of +2, it has 6 O at 1.71 to 2.15 Å, where W had 5 O at 1.75 to 2.08 Å, and lies 0.5 Å off the site, and one O atom has moved 1.1 Å off its site.", "At a charge of −2 the run of a structure that isn't among the stable ones in r²SCAN didn't finish soundly, and is left out.", "The defect's own relaxation in HSE06 gained 0.05 eV at +2, 0.10 eV at +1, 0.01 eV at 0 and 0.05 eV at −1.", "The following capture's numbers are only for information, and aren't settled, since one of its two states isn't counted as stable. At a charge of +2 the defect can capture an electron from the conduction-band bottom, which frees 1.84 eV. The atoms then move, by 8.6 amu^½ Å in mass-weighted distance, and give 2.02 eV to phonons, which is more than that, so it gives off no light. Of that relaxation, 0.13 eV is the correction for the cell's size, mostly for the ions' polarisation beyond it. The motion and its forces are only those within the cell. By the forces that set off that motion, the phonons' mean energy is 20 meV, and so the Huang–Rhys factor is 100. The two states' parabolas cross 0.00 eV up, which is the classical barrier to capture without light. Any error in HSE06's gap passes into these energies. This capture is at the level (+2/+1), 1.06 eV above the valence-band top and 1.84 eV below the conduction-band bottom. That isn't among the levels above, since the state at a charge of +1 misses being stable by 0.34 eV where it comes nearest. In that state, with one unpaired electron and 59% of the atoms' spin on one O, it has 5 O at 1.70 to 2.04 Å, where W had 5 O at 1.75 to 2.08 Å.", "The levels on the other site are only for information, and are from r²SCAN's energies in the first supercell, counted from HSE06's valence-band top. On W1 it costs as much in mid-gap, and has (+3/0) at 0.89 eV.", "An electron that might trap itself beside it wasn't sought. This Mo has no valence electron left to give once the defect's charge is 0, so at +2 the further holes are on the host's atoms, some of which may have formed a new bond. Only the nearest neighbours are listed, so longer bonds may be left out. An element's sites are numbered in the order in which the structure lists them.", "In the study in r²SCAN, but for the move of the valence-band top to HSE06's, the last hole at a charge of +2 is bound hardly more deeply, if at all, than one that traps itself in the perfect crystal, which gains 0.34 eV with its self-interaction avoided. So it may belong or pass to the host, and that charge may not be stable. In such a compound of W, HSE06's gap may be too wide as well as too narrow, and the levels' depths err with it."]}, "run_times": {"this_property": ["Our DFT code, HSE06 single point with band energies (32 atoms, 3×3×3 k-mesh, bands at 6 k-points): 4.5 min on 16 vCPUs (AMD EPYC).", "Our DFT code, r²SCAN single point with band energies (32 atoms, 54 k-points, bands at 4 k-points): 7 s on 16 vCPUs (AMD EPYC).", "Our DFT code, r²SCAN DFPT Γ-point phonons, permittivity and Born charges with their ground state (32 atoms, 36 k-points, 36-point k-mesh for the density and further k-points of its own for the field's response): 10 s on one H100 GPU.", "Our DFT code, r²SCAN DFPT Γ-point phonons with their ground state (32 atoms, 128 k-points): 2.9 min on 16 vCPUs (AMD EPYC).", "pydefect, finite-size charge corrections, 139 runs: 2 to 9 s each on 4 vCPUs, summing to 6.8 min.", "Its runs, timed or not, include those on the perfect crystal, and the semilocal search for the defect's structures."]}}